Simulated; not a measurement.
{"formula": "Li3MnV(PO4)2F2", "space_group": "P-1", "property": "band gap", "method": {"name": "HSE06, without phonons or spin–orbit coupling", "program": "dft", "known_error": "In our tests on 44 magnetic insulators of 3d metals, HSE06 missed the measured gap, mostly an edge of absorption, by 0.7 eV on average, and was usually too wide."}, "notes": ["Whether the gap is direct is judged in the zone of the magnetic cell, which is twice as large as the crystal's primitive cell and folds its bands.", "Excitations within a partly filled d shell can absorb light far below this gap.", "The remaining notes are on the crystal's structure and ground state.", "r²SCAN+U can choose the wrong magnetic order, or give one to a crystal that really has none."], "structure": {"cell": {"a": 5.201, "b": 5.344, "c": 7.325, "alpha": 107.56, "beta": 107.47, "gamma": 96.55}, "sites": [["Li", "1a", 0, 0, 0], ["Li", "2i", 0.2467, 0.4088, 0.3534], ["Mn", "1d", 0.5, 0, 0], ["V", "1f", 0.5, 0, 0.5], ["P", "2i", 0.155, 0.3596, 0.739], ["O", "2i", 0.1422, 0.7607, 0.4254], ["O", "2i", 0.1546, 0.6571, 0.8357], ["O", "2i", 0.2169, 0.2167, 0.8919], ["O", "2i", 0.3641, 0.3324, 0.6218], ["F", "2i", 0.3434, 0.085, 0.2439]], "relaxed_in": "r²SCAN+U (U = 1.7 eV on Mn and 1 eV on V)", "starting_structure": "a calculated one from the Alexandria database"}, "values": {"band_gap_eV": 2.75, "gap_type": "direct", "least_direct_gap_eV": 2.75, "sizes_of_the_largest_moments_within_atomic_spheres_μB": {"Mn": 4.22, "V": 1.55}}, "ground_state": {"method": "r²SCAN+U", "program": "dft", "energy_above_hull_meV_per_atom": 36, "band_gap_eV": 1.34, "magnetic_order": "antiferromagnetic"}, "run_times": {"this_property": ["HSE06 single point with band energies (34 atoms, 24 k-points, bands at 7 k-points, spin-polarised): 91 s on 16 vCPUs (Intel Xeon)."]}}